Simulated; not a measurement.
{"material": "amorphous Y₀.₇Ba₀.₃O₁.₃₅ on GaN", "family": "amorphous insulators on GaN and silicon carbide", "design": {"channel": "GaN", "host": "Y", "guest": "Ba", "share": 0.3, "nitrogen": 0}, "what": "one periodic stack of amorphous Y₀.₇Ba₀.₃O₁.₃₅ and GaN(0001), with two interfaces", "formula": "Ba13Ga120Y30H18N120O67", "method": "Quenched from the melt with the learned potential PET-MAD, and partly relaxed in r²SCAN with the channel's inner planes held. The barriers use this stack's line-up, HSE06 edges for the channel, and dielectric-dependent PBE0 edges for the vibrating glass. The channel is two mirrored halves, whose backs are capped with hydrogen and face each other across a gap.", "check_against_measurements": {"summary": "Barriers for holes were compared with 18 photoemission values from three groups, mostly of simple oxides on GaN. A change of insulator within one group's values was 0.63 eV off, against 1.03 eV for predicting no change, but among the metal oxides alone it was hardly better than predicting no change. Barriers for electrons failed the same check (1.6 eV off, no better than no change), and oxynitrides, the interface's own dipole and the other properties are unchecked.", "properties": {"barrier for holes": {"bar": "missed, with an error in a change of 0.63 eV, where 0.5 was allowed and predicting no change gives 1.03", "least_change_taken_as_resolved": "0.65 eV"}}, "failed": {"barrier for electrons": "an error in a change of 1.63 eV, against a bar of 0.50 and 1.60 for predicting no change"}}, "known_limit": "Against 12 measured cases on GaN and SiC, ten of this method's conduction edges were within about 0.8 eV, as often high as low. MgO's was about 3 eV too low, and that of an oxide of Al and Ti 1.5 eV too high. So a change in the barrier for electrons between insulators was no better than predicting none.", "caveats": ["By our own rule, a cell is partly crystallised if its cations' strongest Bragg peak is over half a perfect crystal's. Glassy ones have 0.15 to 0.4 of it, and some lie between.", "The hybrid's gaps of these glasses can miss those of real films by about 2 eV either way. Silica's is 9.9 eV against a measured 8.9 (Afanas'ev and Stesmans, 2000), and MgO's barriers on GaN are 2.3 eV for holes and 0.1 for electrons, against a measured 1.2 and 2.8 (Supardan and colleagues, 2019)."], "quench_ps": 13.8, "partly_crystallised": false, "strongest_bragg_peak_of_the_cations": 0.326, "barriers_ev": {"electrons": 1.382, "holes": 0.618}, "r2scan_gap_at_one_k_point_ev": 2.04, "largest_force_left_ev_angstrom": 0.076, "structure_from_learned_potential": {"lattice_angstrom": [[9.567, 5.524, 0.0], [-9.567, 5.524, 0.0], [0.0, 0.0, 49.113]], "sites_fractional": [["Ga", 0.9949, 0.5028, 0.5708], ["Ga", 0.167, 0.8329, 0.5714], ["Ga", 0.0096, 0.0051, 0.5723], ["Ga", 0.1656, 0.345, 0.5705], ["Ga", 0.332, 0.669, 0.5607], ["Ga", 0.335, 0.1721, 0.5715], ["Ga", 0.4998, 0.5057, 0.5717], ["Ga", 0.6752, 0.8399, 0.5743], ["Ga", 0.4976, 0.0023, 0.5728], ["Ga", 0.6671, 0.338, 0.5735], ["Ga", 0.8323, 0.6698, 0.5724], ["Ga", 0.8341, 0.1691, 0.5727], ["N", 0.1637, 0.6667, 0.5566], ["N", 0.3326, 0.0028, 0.5586], ["N", 0.1704, 0.1772, 0.5586], ["N", 0.3356, 0.5036, 0.5563], ["N", 0.5035, 0.8375, 0.5591], ["N", 0.5019, 0.3386, 0.5589], ["N", 0.6665, 0.6721, 0.5589], ["N", 0.8386, 0.0046, 0.5594], ["N", 0.666, 0.1688, 0.5599], ["N", 0.8286, 0.5021, 0.558], ["N", 0.0014, 0.8345, 0.5586], ["N", 0.9958, 0.3359, 0.558], ["Ga", 0.1631, 0.6665, 0.5168], ["Ga", 0.3333, 0.0005, 0.5188], ["Ga", 0.167, 0.1674, 0.5188], ["Ga", 0.3339, 0.4974, 0.5167], ["Ga", 0.5047, 0.8375, 0.5179], ["Ga", 0.5009, 0.3339, 0.519], ["Ga", 0.667, 0.6677, 0.5191], ["Ga", 0.8346, 0.0009, 0.5193], ["Ga", 0.6673, 0.168, 0.5194], ["Ga", 0.8316, 0.5, 0.5187], ["Ga", 0.9995, 0.8333, 0.5189], ["Ga", 0.9989, 0.3331, 0.5185], ["N", 0.0, 0.5, 0.5054], ["N", 0.1667, 0.8333, 0.5054], ["N", 0.0, 0.0, 0.5054], ["N", 0.1667, 0.3333, 0.5054], ["N", 0.3333, 0.6667, 0.5054], ["N", 0.3333, 0.1667, 0.5054], ["N", 0.5, 0.5, 0.5054], ["N", 0.6667, 0.8333, 0.5054], ["N", 0.5, 0.0, 0.5054], ["N", 0.6667, 0.3333, 0.5054], ["N", 0.8333, 0.6667, 0.5054], ["N", 0.8333, 0.1667, 0.5054], ["Ga", 0.0, 0.5, 0.4655], ["Ga", 0.1667, 0.8333, 0.4655], ["Ga", 0.0, 0.0, 0.4655], ["Ga", 0.1667, 0.3333, 0.4655], ["Ga", 0.3333, 0.6667, 0.4655], ["Ga", 0.3333, 0.1667, 0.4655], ["Ga", 0.5, 0.5, 0.4655], ["Ga", 0.6667, 0.8333, 0.4655], ["Ga", 0.5, 0.0, 0.4655], ["Ga", 0.6667, 0.3333, 0.4655], ["Ga", 0.8333, 0.6667, 0.4655], ["Ga", 0.8333, 0.1667, 0.4655], ["N", 0.1667, 0.6667, 0.4525], ["N", 0.3333, 1.0, 0.4525], ["N", 0.1667, 0.1667, 0.4525], ["N", 0.3333, 0.5, 0.4525], ["N", 0.5, 0.8333, 0.4525], ["N", 0.5, 0.3333, 0.4525], ["N", 0.6667, 0.6667, 0.4525], ["N", 0.8333, 1.0, 0.4525], ["N", 0.6667, 0.1667, 0.4525], ["N", 0.8333, 0.5, 0.4525], ["N", 0.0, 0.8333, 0.4525], ["N", 1.0, 0.3333, 0.4525], ["Ga", 0.1667, 0.6667, 0.4126], ["Ga", 0.3333, 1.0, 0.4126], ["Ga", 0.1667, 0.1667, 0.4126], ["Ga", 0.3333, 0.5, 0.4126], ["Ga", 0.5, 0.8333, 0.4126], ["Ga", 0.5, 0.3333, 0.4126], ["Ga", 0.6667, 0.6667, 0.4126], ["Ga", 0.8333, 1.0, 0.4126], ["Ga", 0.6667, 0.1667, 0.4126], ["Ga", 0.8333, 0.5, 0.4126], ["Ga", 0.0, 0.8333, 0.4126], ["Ga", 1.0, 0.3333, 0.4126], ["N", 0.0, 0.5, 0.3996], ["N", 0.1667, 0.8333, 0.3996], ["N", 0.0, 0.0, 0.3996], ["N", 0.1667, 0.3333, 0.3996], ["N", 0.3333, 0.6667, 0.3996], ["N", 0.3333, 0.1667, 0.3996], ["N", 0.5, 0.5, 0.3996], ["N", 0.6667, 0.8333, 0.3996], ["N", 0.5, 0.0, 0.3996], ["N", 0.6667, 0.3333, 0.3996], ["N", 0.8333, 0.6667, 0.3996], ["N", 0.8333, 0.1667, 0.3996], ["Ga", 0.0, 0.5, 0.3598], ["Ga", 0.1667, 0.8333, 0.3598], ["Ga", 0.0, 0.0, 0.3598], ["Ga", 0.1667, 0.3333, 0.3598], ["Ga", 0.3333, 0.6667, 0.3598], ["Ga", 0.3333, 0.1667, 0.3598], ["Ga", 0.5, 0.5, 0.3598], ["Ga", 0.6667, 0.8333, 0.3598], ["Ga", 0.5, 0.0, 0.3598], ["Ga", 0.6667, 0.3333, 0.3598], ["Ga", 0.8333, 0.6667, 0.3598], ["Ga", 0.8333, 0.1667, 0.3598], ["N", 0.1667, 0.6667, 0.3467], ["N", 0.3333, 1.0, 0.3467], ["N", 0.1667, 0.1667, 0.3467], ["N", 0.3333, 0.5, 0.3467], ["N", 0.5, 0.8333, 0.3467], ["N", 0.5, 0.3333, 0.3467], ["N", 0.6667, 0.6667, 0.3467], ["N", 0.8333, 1.0, 0.3467], ["N", 0.6667, 0.1667, 0.3467], ["N", 0.8333, 0.5, 0.3467], ["N", 0.0, 0.8333, 0.3467], ["N", 1.0, 0.3333, 0.3467], ["H", 0.3333, 1.0, 0.326], ["H", 0.1667, 0.1667, 0.326], ["H", 0.3333, 0.5, 0.326], ["H", 0.5, 0.8333, 0.326], ["H", 0.6667, 0.6667, 0.326], ["H", 0.6667, 0.1667, 0.326], ["H", 0.8333, 0.5, 0.326], ["H", 0.0, 0.8333, 0.326], ["H", 1.0, 0.3333, 0.326], ["Ga", 0.9957, 0.4943, 0.9954], ["Ga", 0.172, 0.8367, 0.9972], ["Ga", 0.0035, 0.998, 0.9989], ["Ga", 0.1838, 0.3402, 0.9976], ["Ga", 0.3412, 0.6737, 0.9954], ["Ga", 0.3388, 0.1685, 0.0084], ["Ga", 0.5108, 0.5046, 0.999], ["Ga", 0.6705, 0.8415, 0.9999], ["Ga", 0.5088, 0.0231, 0.9993], ["Ga", 0.6557, 0.3143, 0.0016], ["Ga", 0.8357, 0.6649, 0.9994], ["Ga", 0.8429, 0.1678, 0.0103], ["N", 0.1664, 0.6633, 0.0098], ["N", 0.3366, 0.0007, 0.0143], ["N", 0.1694, 0.1675, 0.0128], ["N", 0.3435, 0.5086, 0.0118], ["N", 0.5019, 0.8458, 0.0108], ["N", 0.5033, 0.3364, 0.0151], ["N", 0.6721, 0.674, 0.0128], ["N", 0.8414, 0.0002, 0.0147], ["N", 0.6775, 0.1663, 0.0169], ["N", 0.8272, 0.4902, 0.0114], ["N", 0.0047, 0.8329, 0.0125], ["N", 0.0119, 0.3365, 0.0118], ["Ga", 0.1672, 0.6663, 0.0507], ["Ga", 0.3329, 0.9971, 0.0539], ["Ga", 0.1646, 0.1667, 0.0533], ["Ga", 0.3355, 0.5024, 0.0517], ["Ga", 0.4994, 0.8344, 0.0515], ["Ga", 0.502, 0.3362, 0.0545], ["Ga", 0.6676, 0.6674, 0.0524], ["Ga", 0.8338, 0.9967, 0.0543], ["Ga", 0.6656, 0.1661, 0.0555], ["Ga", 0.8335, 0.4992, 0.0518], ["Ga", 0.0011, 0.833, 0.0521], ["Ga", 0.0052, 0.3382, 0.0531], ["N", 0.0, 0.5, 0.0659], ["N", 0.1667, 0.8333, 0.0659], ["N", 0.0, 0.0, 0.0659], ["N", 0.1667, 0.3333, 0.0659], ["N", 0.3333, 0.6667, 0.0659], ["N", 0.3333, 0.1667, 0.0659], ["N", 0.5, 0.5, 0.0659], ["N", 0.6667, 0.8333, 0.0659], ["N", 0.5, 0.0, 0.0659], ["N", 0.6667, 0.3333, 0.0659], ["N", 0.8333, 0.6667, 0.0659], ["N", 0.8333, 0.1667, 0.0659], ["Ga", 0.0, 0.5, 0.1058], ["Ga", 0.1667, 0.8333, 0.1058], ["Ga", 0.0, 0.0, 0.1058], ["Ga", 0.1667, 0.3333, 0.1058], ["Ga", 0.3333, 0.6667, 0.1058], ["Ga", 0.3333, 0.1667, 0.1058], ["Ga", 0.5, 0.5, 0.1058], ["Ga", 0.6667, 0.8333, 0.1058], ["Ga", 0.5, 0.0, 0.1058], ["Ga", 0.6667, 0.3333, 0.1058], ["Ga", 0.8333, 0.6667, 0.1058], ["Ga", 0.8333, 0.1667, 0.1058], ["N", 0.1667, 0.6667, 0.1188], ["N", 0.3333, 1.0, 0.1188], ["N", 0.1667, 0.1667, 0.1188], ["N", 0.3333, 0.5, 0.1188], ["N", 0.5, 0.8333, 0.1188], ["N", 0.5, 0.3333, 0.1188], ["N", 0.6667, 0.6667, 0.1188], ["N", 0.8333, 1.0, 0.1188], ["N", 0.6667, 0.1667, 0.1188], ["N", 0.8333, 0.5, 0.1188], ["N", 0.0, 0.8333, 0.1188], ["N", 1.0, 0.3333, 0.1188], ["Ga", 0.1667, 0.6667, 0.1586], ["Ga", 0.3333, 1.0, 0.1586], ["Ga", 0.1667, 0.1667, 0.1586], ["Ga", 0.3333, 0.5, 0.1586], ["Ga", 0.5, 0.8333, 0.1586], ["Ga", 0.5, 0.3333, 0.1586], ["Ga", 0.6667, 0.6667, 0.1586], ["Ga", 0.8333, 1.0, 0.1586], ["Ga", 0.6667, 0.1667, 0.1586], ["Ga", 0.8333, 0.5, 0.1586], ["Ga", 0.0, 0.8333, 0.1586], ["Ga", 1.0, 0.3333, 0.1586], ["N", 0.0, 0.5, 0.1717], ["N", 0.1667, 0.8333, 0.1717], ["N", 0.0, 0.0, 0.1717], ["N", 0.1667, 0.3333, 0.1717], ["N", 0.3333, 0.6667, 0.1717], ["N", 0.3333, 0.1667, 0.1717], ["N", 0.5, 0.5, 0.1717], ["N", 0.6667, 0.8333, 0.1717], ["N", 0.5, 0.0, 0.1717], ["N", 0.6667, 0.3333, 0.1717], ["N", 0.8333, 0.6667, 0.1717], ["N", 0.8333, 0.1667, 0.1717], ["Ga", 0.0, 0.5, 0.2115], ["Ga", 0.1667, 0.8333, 0.2115], ["Ga", 0.0, 0.0, 0.2115], ["Ga", 0.1667, 0.3333, 0.2115], ["Ga", 0.3333, 0.6667, 0.2115], ["Ga", 0.3333, 0.1667, 0.2115], ["Ga", 0.5, 0.5, 0.2115], ["Ga", 0.6667, 0.8333, 0.2115], ["Ga", 0.5, 0.0, 0.2115], ["Ga", 0.6667, 0.3333, 0.2115], ["Ga", 0.8333, 0.6667, 0.2115], ["Ga", 0.8333, 0.1667, 0.2115], ["N", 0.1667, 0.6667, 0.2246], ["N", 0.3333, 1.0, 0.2246], ["N", 0.1667, 0.1667, 0.2246], ["N", 0.3333, 0.5, 0.2246], ["N", 0.5, 0.8333, 0.2246], ["N", 0.5, 0.3333, 0.2246], ["N", 0.6667, 0.6667, 0.2246], ["N", 0.8333, 1.0, 0.2246], ["N", 0.6667, 0.1667, 0.2246], ["N", 0.8333, 0.5, 0.2246], ["N", 0.0, 0.8333, 0.2246], ["N", 1.0, 0.3333, 0.2246], ["H", 0.3333, 1.0, 0.2453], ["H", 0.1667, 0.1667, 0.2453], ["H", 0.3333, 0.5, 0.2453], ["H", 0.5, 0.8333, 0.2453], ["H", 0.6667, 0.6667, 0.2453], ["H", 0.6667, 0.1667, 0.2453], ["H", 0.8333, 0.5, 0.2453], ["H", 0.0, 0.8333, 0.2453], ["H", 1.0, 0.3333, 0.2453], ["O", 0.4462, 0.3873, 0.6624], ["O", 0.9182, 0.7173, 0.8461], ["Ba", 0.3661, 0.162, 0.6988], ["Y", 0.6487, 0.1635, 0.6353], ["O", 0.3749, 0.3263, 0.9101], ["Ba", 0.4419, 0.7033, 0.87], ["O", 0.5366, 0.4821, 0.9633], ["Y", 0.23, 0.9713, 0.7609], ["O", 0.0447, 0.119, 0.8982], ["O", 0.0538, 0.5504, 0.6621], ["Y", 0.8824, 0.0114, 0.6326], ["Y", 0.954, 0.835, 0.6958], ["O", 0.8057, 0.5835, 0.6649], ["O", 0.8386, 0.173, 0.6113], ["O", 0.7898, 0.407, 0.7375], ["O", 0.8198, 0.9054, 0.8605], ["O", 0.82, 0.6615, 0.6096], ["O", 0.2292, 0.1574, 0.7832], ["O", 0.8662, 0.9682, 0.6768], ["Y", 0.0711, 0.7731, 0.8144], ["O", 0.4273, 0.6475, 0.7315], ["O", 0.0739, 0.9969, 0.8288], ["O", 0.7248, 0.0764, 0.9117], ["O", 0.8838, 0.0468, 0.7978], ["O", 0.3058, 0.316, 0.837], ["Ba", 0.4233, 0.7166, 0.6257], ["O", 0.9697, 0.6625, 0.7127], ["Ba", 0.2162, 0.6876, 0.7024], ["Y", 0.5102, 0.4594, 0.8155], ["Y", 0.8377, 0.0986, 0.8721], ["O", 0.6923, 0.531, 0.7811], ["O", 0.9976, 0.0083, 0.9617], ["O", 0.1819, 0.8088, 0.6081], ["Ba", 0.7129, 0.4252, 0.9384], ["O", 0.7144, 0.4378, 0.8856], ["O", 0.4437, 0.6824, 0.6736], ["O", 0.1044, 0.3437, 0.7755], ["Y", 0.0053, 0.3733, 0.6343], ["Y", 0.0403, 0.9434, 0.8729], ["Y", 0.7477, 0.6417, 0.8773], ["O", 0.8249, 0.2561, 0.6666], ["Y", 0.0013, 0.2124, 0.6949], ["Y", 0.9223, 0.6291, 0.7564], ["O", 0.0064, 0.574, 0.7947], ["Ba", 0.6129, 0.0099, 0.8006], ["Ba", 0.953, 0.2149, 0.942], ["O", 0.0821, 0.2346, 0.6527], ["O", 0.2919, 0.9217, 0.8049], ["Y", 0.6017, 0.3103, 0.7638], ["Y", 0.9105, 0.3001, 0.7538], ["Ba", 0.5283, 0.1361, 0.8856], ["Y", 0.3906, 0.4974, 0.9351], ["Y", 0.4141, 0.5, 0.6974], ["Y", 0.8323, 0.8189, 0.94], ["Y", 0.5599, 0.8741, 0.9311], ["Y", 0.2832, 0.3121, 0.6301], ["Ba", 0.2593, 0.6248, 0.7773], ["O", 0.3377, 0.1751, 0.6093], ["Y", 0.2958, 0.9915, 0.6326], ["O", 0.1823, 0.4027, 0.6065], ["Ba", 0.8099, 0.3838, 0.8295], ["O", 0.4852, 0.9899, 0.6103], ["O", 0.4892, 0.4112, 0.7329], ["O", 0.9641, 0.452, 0.9592], ["Y", 0.2738, 0.3243, 0.7545], ["O", 0.7016, 0.889, 0.964], ["O", 0.2719, 0.0527, 0.8699], ["O", 0.2674, 0.5071, 0.898], ["O", 0.8616, 0.1056, 0.7325], ["O", 0.6179, 0.6374, 0.8422], ["O", 0.0847, 0.9878, 0.729], ["Ba", 0.6339, 0.894, 0.7033], ["O", 0.0176, 0.403, 0.7146], ["O", 0.2204, 0.3104, 0.7097], ["O", 0.4357, 0.1091, 0.745], ["O", 0.6825, 0.8568, 0.6117], ["O", 0.7748, 0.7793, 0.7286], ["O", 0.9852, 0.5146, 0.6073], ["O", 0.2088, 0.3341, 0.9609], ["O", 0.4064, 0.8576, 0.9025], ["O", 0.4761, 0.5065, 0.609], ["O", 0.1697, 0.7573, 0.7515], ["Y", 0.9965, 0.6796, 0.6354], ["O", 0.9306, 0.7814, 0.9049], ["Y", 0.5929, 0.6304, 0.7558], ["Y", 0.6432, 0.5022, 0.6338], ["O", 0.845, 0.6653, 0.9625], ["O", 0.469, 0.0737, 0.6627], ["O", 0.3719, 0.6828, 0.958], ["O", 0.5554, 0.1762, 0.9728], ["O", 0.0226, 0.2685, 0.8511], ["Y", 0.2214, 0.3088, 0.8786], ["Ba", 0.2394, 0.1062, 0.9381], ["Ba", 0.1608, 0.6868, 0.9288], ["O", 0.4053, 0.4958, 0.7829], ["O", 0.0386, 0.0116, 0.6091], ["O", 0.214, 0.8787, 0.9618], ["O", 0.6584, 0.3352, 0.6119], ["O", 0.528, 0.2718, 0.8119], ["Y", 0.8681, 0.4555, 0.693], ["O", 0.6107, 0.7156, 0.913], ["Y", 0.3121, 0.1138, 0.8259], ["O", 0.9654, 0.8198, 0.7824], ["Y", 0.8155, 0.8329, 0.8184], ["Y", 0.0825, 0.207, 0.8126], ["Y", 0.8985, 0.9561, 0.757], ["O", 0.6786, 0.1158, 0.8486], ["O", 0.6713, 0.8076, 0.7837], ["O", 0.1227, 0.8785, 0.6636], ["O", 0.7431, 0.2443, 0.7832]]}, "structure_after_r2scan": {"lattice_angstrom": [[9.567, 5.524, 0.0], [-9.567, 5.524, 0.0], [0.0, 0.0, 49.113]], "sites_fractional": [["Ga", 0.9928, 0.4987, 0.5711], ["Ga", 0.164, 0.8286, 0.5715], ["Ga", 0.0066, 0.0015, 0.5723], ["Ga", 0.163, 0.3409, 0.5707], ["Ga", 0.3302, 0.6657, 0.5612], ["Ga", 0.3327, 0.1677, 0.5717], ["Ga", 0.4973, 0.5009, 0.5718], ["Ga", 0.672, 0.8357, 0.5742], ["Ga", 0.4945, 0.9977, 0.5728], ["Ga", 0.665, 0.3342, 0.5737], ["Ga", 0.8294, 0.6654, 0.5728], ["Ga", 0.8312, 0.1649, 0.5728], ["N", 0.1618, 0.6632, 0.5568], ["N", 0.3297, 0.9987, 0.5585], ["N", 0.1686, 0.1737, 0.5586], ["N", 0.3331, 0.4999, 0.5564], ["N", 0.5017, 0.8343, 0.5589], ["N", 0.4999, 0.3346, 0.559], ["N", 0.6641, 0.6682, 0.559], ["N", 0.836, 0.0009, 0.5593], ["N", 0.6635, 0.1653, 0.5599], ["N", 0.8269, 0.4986, 0.5581], ["N", 0.9987, 0.8308, 0.5587], ["N", 0.9936, 0.3321, 0.5581], ["Ga", 0.163, 0.6662, 0.5171], ["Ga", 0.333, 0.0001, 0.5189], ["Ga", 0.1668, 0.1672, 0.519], ["Ga", 0.3337, 0.4972, 0.517], ["Ga", 0.5042, 0.837, 0.5182], ["Ga", 0.5007, 0.3334, 0.5192], ["Ga", 0.6669, 0.6673, 0.5193], ["Ga", 0.8342, 0.0005, 0.5194], ["Ga", 0.6669, 0.1676, 0.5196], ["Ga", 0.8313, 0.4997, 0.5189], ["Ga", 0.999, 0.8327, 0.5191], ["Ga", 0.9985, 0.3327, 0.5187], ["N", 0.0, 0.5, 0.5054], ["N", 0.1667, 0.8333, 0.5054], ["N", 0.0, 0.0, 0.5054], ["N", 0.1667, 0.3333, 0.5054], ["N", 0.3333, 0.6667, 0.5054], ["N", 0.3333, 0.1667, 0.5054], ["N", 0.5, 0.5, 0.5054], ["N", 0.6667, 0.8333, 0.5054], ["N", 0.5, 0.0, 0.5054], ["N", 0.6667, 0.3333, 0.5054], ["N", 0.8333, 0.6667, 0.5054], ["N", 0.8333, 0.1667, 0.5054], ["Ga", 0.0, 0.5, 0.4655], ["Ga", 0.1667, 0.8333, 0.4655], ["Ga", 0.0, 0.0, 0.4655], ["Ga", 0.1667, 0.3333, 0.4655], ["Ga", 0.3333, 0.6667, 0.4655], ["Ga", 0.3333, 0.1667, 0.4655], ["Ga", 0.5, 0.5, 0.4655], ["Ga", 0.6667, 0.8333, 0.4655], ["Ga", 0.5, 0.0, 0.4655], ["Ga", 0.6667, 0.3333, 0.4655], ["Ga", 0.8333, 0.6667, 0.4655], ["Ga", 0.8333, 0.1667, 0.4655], ["N", 0.1667, 0.6667, 0.4525], ["N", 0.3333, 1.0, 0.4525], ["N", 0.1667, 0.1667, 0.4525], ["N", 0.3333, 0.5, 0.4525], ["N", 0.5, 0.8333, 0.4525], ["N", 0.5, 0.3333, 0.4525], ["N", 0.6667, 0.6667, 0.4525], ["N", 0.8333, 1.0, 0.4525], ["N", 0.6667, 0.1667, 0.4525], ["N", 0.8333, 0.5, 0.4525], ["N", 0.0, 0.8333, 0.4525], ["N", 1.0, 0.3333, 0.4525], ["Ga", 0.1667, 0.6667, 0.4126], ["Ga", 0.3333, 1.0, 0.4126], ["Ga", 0.1667, 0.1667, 0.4126], ["Ga", 0.3333, 0.5, 0.4126], ["Ga", 0.5, 0.8333, 0.4126], ["Ga", 0.5, 0.3333, 0.4126], ["Ga", 0.6667, 0.6667, 0.4126], ["Ga", 0.8333, 1.0, 0.4126], ["Ga", 0.6667, 0.1667, 0.4126], ["Ga", 0.8333, 0.5, 0.4126], ["Ga", 0.0, 0.8333, 0.4126], ["Ga", 1.0, 0.3333, 0.4126], ["N", 0.0, 0.5, 0.3996], ["N", 0.1667, 0.8333, 0.3996], ["N", 0.0, 0.0, 0.3996], ["N", 0.1667, 0.3333, 0.3996], ["N", 0.3333, 0.6667, 0.3996], ["N", 0.3333, 0.1667, 0.3996], ["N", 0.5, 0.5, 0.3996], ["N", 0.6667, 0.8333, 0.3996], ["N", 0.5, 0.0, 0.3996], ["N", 0.6667, 0.3333, 0.3996], ["N", 0.8333, 0.6667, 0.3996], ["N", 0.8333, 0.1667, 0.3996], ["Ga", 0.0, 0.5, 0.3598], ["Ga", 0.1667, 0.8333, 0.3598], ["Ga", 0.0, 0.0, 0.3598], ["Ga", 0.1667, 0.3333, 0.3598], ["Ga", 0.3333, 0.6667, 0.3598], ["Ga", 0.3333, 0.1667, 0.3598], ["Ga", 0.5, 0.5, 0.3598], ["Ga", 0.6667, 0.8333, 0.3598], ["Ga", 0.5, 0.0, 0.3598], ["Ga", 0.6667, 0.3333, 0.3598], ["Ga", 0.8333, 0.6667, 0.3598], ["Ga", 0.8333, 0.1667, 0.3598], ["N", 0.1667, 0.6667, 0.3467], ["N", 0.3333, 1.0, 0.3467], ["N", 0.1667, 0.1667, 0.3467], ["N", 0.3333, 0.5, 0.3467], ["N", 0.5, 0.8333, 0.3467], ["N", 0.5, 0.3333, 0.3467], ["N", 0.6667, 0.6667, 0.3467], ["N", 0.8333, 1.0, 0.3467], ["N", 0.6667, 0.1667, 0.3467], ["N", 0.8333, 0.5, 0.3467], ["N", 0.0, 0.8333, 0.3467], ["N", 1.0, 0.3333, 0.3467], ["H", 0.3333, 1.0, 0.326], ["H", 0.1667, 0.1667, 0.326], ["H", 0.3333, 0.5, 0.326], ["H", 0.5, 0.8333, 0.326], ["H", 0.6667, 0.6667, 0.326], ["H", 0.6667, 0.1667, 0.326], ["H", 0.8333, 0.5, 0.326], ["H", 0.0, 0.8333, 0.326], ["H", 1.0, 0.3333, 0.326], ["Ga", 0.9931, 0.493, 0.9954], ["Ga", 0.17, 0.8356, 0.9967], ["Ga", 0.0014, 0.9965, 0.9986], ["Ga", 0.1804, 0.3388, 0.997], ["Ga", 0.3383, 0.6716, 0.9954], ["Ga", 0.3392, 0.1681, 0.0068], ["Ga", 0.5077, 0.5028, 0.9983], ["Ga", 0.668, 0.8402, 0.9998], ["Ga", 0.5075, 0.0219, 0.9993], ["Ga", 0.6554, 0.3141, 0.0014], ["Ga", 0.8334, 0.6645, 0.9992], ["Ga", 0.841, 0.1665, 0.0101], ["N", 0.1646, 0.6626, 0.0097], ["N", 0.3351, 0.9997, 0.0141], ["N", 0.1691, 0.1666, 0.0123], ["N", 0.3408, 0.5066, 0.0116], ["N", 0.4998, 0.844, 0.0109], ["N", 0.5027, 0.3361, 0.0147], ["N", 0.6691, 0.6724, 0.0126], ["N", 0.8394, 0.9989, 0.0146], ["N", 0.6762, 0.1656, 0.0168], ["N", 0.8261, 0.4905, 0.0114], ["N", 0.0029, 0.8319, 0.0124], ["N", 0.0099, 0.3356, 0.0119], ["Ga", 0.1669, 0.6662, 0.0505], ["Ga", 0.3326, 0.9975, 0.0535], ["Ga", 0.1651, 0.1668, 0.0527], ["Ga", 0.3352, 0.5021, 0.0514], ["Ga", 0.4989, 0.8342, 0.0514], ["Ga", 0.5015, 0.3359, 0.054], ["Ga", 0.6671, 0.6671, 0.0521], ["Ga", 0.8337, 0.9966, 0.0541], ["Ga", 0.6655, 0.1662, 0.0554], ["Ga", 0.8331, 0.4992, 0.0517], ["Ga", 0.0009, 0.8328, 0.0519], ["Ga", 0.0051, 0.3381, 0.0528], ["N", 0.0, 0.5, 0.0659], ["N", 0.1667, 0.8333, 0.0659], ["N", 0.0, 0.0, 0.0659], ["N", 0.1667, 0.3333, 0.0659], ["N", 0.3333, 0.6667, 0.0659], ["N", 0.3333, 0.1667, 0.0659], ["N", 0.5, 0.5, 0.0659], ["N", 0.6667, 0.8333, 0.0659], ["N", 0.5, 0.0, 0.0659], ["N", 0.6667, 0.3333, 0.0659], ["N", 0.8333, 0.6667, 0.0659], ["N", 0.8333, 0.1667, 0.0659], ["Ga", 0.0, 0.5, 0.1058], ["Ga", 0.1667, 0.8333, 0.1058], ["Ga", 0.0, 0.0, 0.1058], ["Ga", 0.1667, 0.3333, 0.1058], ["Ga", 0.3333, 0.6667, 0.1058], ["Ga", 0.3333, 0.1667, 0.1058], ["Ga", 0.5, 0.5, 0.1058], ["Ga", 0.6667, 0.8333, 0.1058], ["Ga", 0.5, 0.0, 0.1058], ["Ga", 0.6667, 0.3333, 0.1058], ["Ga", 0.8333, 0.6667, 0.1058], ["Ga", 0.8333, 0.1667, 0.1058], ["N", 0.1667, 0.6667, 0.1188], ["N", 0.3333, 1.0, 0.1188], ["N", 0.1667, 0.1667, 0.1188], ["N", 0.3333, 0.5, 0.1188], ["N", 0.5, 0.8333, 0.1188], ["N", 0.5, 0.3333, 0.1188], ["N", 0.6667, 0.6667, 0.1188], ["N", 0.8333, 1.0, 0.1188], ["N", 0.6667, 0.1667, 0.1188], ["N", 0.8333, 0.5, 0.1188], ["N", 0.0, 0.8333, 0.1188], ["N", 1.0, 0.3333, 0.1188], ["Ga", 0.1667, 0.6667, 0.1586], ["Ga", 0.3333, 1.0, 0.1586], ["Ga", 0.1667, 0.1667, 0.1586], ["Ga", 0.3333, 0.5, 0.1586], ["Ga", 0.5, 0.8333, 0.1586], ["Ga", 0.5, 0.3333, 0.1586], ["Ga", 0.6667, 0.6667, 0.1586], ["Ga", 0.8333, 1.0, 0.1586], ["Ga", 0.6667, 0.1667, 0.1586], ["Ga", 0.8333, 0.5, 0.1586], ["Ga", 0.0, 0.8333, 0.1586], ["Ga", 1.0, 0.3333, 0.1586], ["N", 0.0, 0.5, 0.1717], ["N", 0.1667, 0.8333, 0.1717], ["N", 0.0, 0.0, 0.1717], ["N", 0.1667, 0.3333, 0.1717], ["N", 0.3333, 0.6667, 0.1717], ["N", 0.3333, 0.1667, 0.1717], ["N", 0.5, 0.5, 0.1717], ["N", 0.6667, 0.8333, 0.1717], ["N", 0.5, 0.0, 0.1717], ["N", 0.6667, 0.3333, 0.1717], ["N", 0.8333, 0.6667, 0.1717], ["N", 0.8333, 0.1667, 0.1717], ["Ga", 0.0, 0.5, 0.2115], ["Ga", 0.1667, 0.8333, 0.2115], ["Ga", 0.0, 0.0, 0.2115], ["Ga", 0.1667, 0.3333, 0.2115], ["Ga", 0.3333, 0.6667, 0.2115], ["Ga", 0.3333, 0.1667, 0.2115], ["Ga", 0.5, 0.5, 0.2115], ["Ga", 0.6667, 0.8333, 0.2115], ["Ga", 0.5, 0.0, 0.2115], ["Ga", 0.6667, 0.3333, 0.2115], ["Ga", 0.8333, 0.6667, 0.2115], ["Ga", 0.8333, 0.1667, 0.2115], ["N", 0.1667, 0.6667, 0.2246], ["N", 0.3333, 1.0, 0.2246], ["N", 0.1667, 0.1667, 0.2246], ["N", 0.3333, 0.5, 0.2246], ["N", 0.5, 0.8333, 0.2246], ["N", 0.5, 0.3333, 0.2246], ["N", 0.6667, 0.6667, 0.2246], ["N", 0.8333, 1.0, 0.2246], ["N", 0.6667, 0.1667, 0.2246], ["N", 0.8333, 0.5, 0.2246], ["N", 0.0, 0.8333, 0.2246], ["N", 1.0, 0.3333, 0.2246], ["H", 0.3333, 1.0, 0.2453], ["H", 0.1667, 0.1667, 0.2453], ["H", 0.3333, 0.5, 0.2453], ["H", 0.5, 0.8333, 0.2453], ["H", 0.6667, 0.6667, 0.2453], ["H", 0.6667, 0.1667, 0.2453], ["H", 0.8333, 0.5, 0.2453], ["H", 0.0, 0.8333, 0.2453], ["H", 1.0, 0.3333, 0.2453], ["O", 0.4357, 0.3749, 0.6622], ["O", 0.8994, 0.7093, 0.8464], ["Ba", 0.342, 0.1393, 0.6989], ["Y", 0.6391, 0.1533, 0.6353], ["O", 0.3553, 0.3195, 0.9089], ["Ba", 0.4406, 0.7104, 0.8688], ["O", 0.5233, 0.4763, 0.9625], ["Y", 0.2073, 0.9524, 0.7615], ["O", 0.0271, 0.112, 0.8979], ["O", 0.0419, 0.5375, 0.6625], ["Y", 0.8753, 0.0029, 0.6329], ["Y", 0.935, 0.814, 0.6956], ["O", 0.798, 0.5772, 0.6652], ["O", 0.8313, 0.1647, 0.611], ["O", 0.7711, 0.3891, 0.7374], ["O", 0.7973, 0.8935, 0.8605], ["O", 0.8132, 0.6521, 0.6097], ["O", 0.2079, 0.1409, 0.7831], ["O", 0.8534, 0.9542, 0.6766], ["Y", 0.0505, 0.7574, 0.8149], ["O", 0.4056, 0.6246, 0.7316], ["O", 0.0527, 0.9842, 0.8287], ["O", 0.7119, 0.0654, 0.9121], ["O", 0.8654, 0.0331, 0.7969], ["O", 0.2852, 0.3013, 0.8367], ["Ba", 0.4147, 0.7037, 0.6259], ["O", 0.9554, 0.6461, 0.7134], ["Ba", 0.2019, 0.6681, 0.704], ["Y", 0.4918, 0.4439, 0.8157], ["Y", 0.8202, 0.0882, 0.8722], ["O", 0.6722, 0.5122, 0.7811], ["O", 0.9879, 0.0031, 0.9616], ["O", 0.1724, 0.7997, 0.608], ["Ba", 0.7062, 0.4234, 0.938], ["O", 0.6997, 0.4293, 0.8859], ["O", 0.4299, 0.664, 0.6733], ["O", 0.0853, 0.3286, 0.7751], ["Y", 0.9959, 0.3621, 0.6348], ["Y", 0.0208, 0.9337, 0.8725], ["Y", 0.7301, 0.6321, 0.8773], ["O", 0.8138, 0.244, 0.6662], ["Y", 0.9857, 0.1953, 0.695], ["Y", 0.9035, 0.6099, 0.757], ["O", 0.9836, 0.5566, 0.7959], ["Ba", 0.5893, 0.9918, 0.8006], ["Ba", 0.9379, 0.206, 0.9419], ["O", 0.0707, 0.2215, 0.6526], ["O", 0.2707, 0.9061, 0.8056], ["Y", 0.5811, 0.293, 0.7633], ["Y", 0.8891, 0.2789, 0.7537], ["Ba", 0.5086, 0.1236, 0.886], ["Y", 0.3785, 0.4928, 0.9337], ["Y", 0.3995, 0.4814, 0.6977], ["Y", 0.8206, 0.8154, 0.9396], ["Y", 0.547, 0.8656, 0.9314], ["Y", 0.2729, 0.2996, 0.6303], ["Ba", 0.2406, 0.6073, 0.7797], ["O", 0.3316, 0.1656, 0.6093], ["Y", 0.2873, 0.9807, 0.6328], ["O", 0.1757, 0.3942, 0.6068], ["Ba", 0.7859, 0.3646, 0.829], ["O", 0.477, 0.9813, 0.6099], ["O", 0.4716, 0.3938, 0.7331], ["O", 0.956, 0.4485, 0.9595], ["Y", 0.2549, 0.3088, 0.7545], ["O", 0.6934, 0.8884, 0.964], ["O", 0.2514, 0.0383, 0.8702], ["O", 0.2572, 0.5079, 0.8966], ["O", 0.8435, 0.087, 0.732], ["O", 0.5985, 0.6241, 0.8421], ["O", 0.0644, 0.9662, 0.729], ["Ba", 0.62, 0.8755, 0.7026], ["O", 0.9996, 0.384, 0.7148], ["O", 0.205, 0.2922, 0.7094], ["O", 0.4119, 0.0912, 0.7453], ["O", 0.6762, 0.8503, 0.6115], ["O", 0.7542, 0.7598, 0.7279], ["O", 0.9794, 0.5046, 0.6074], ["O", 0.197, 0.3314, 0.9602], ["O", 0.3941, 0.852, 0.9031], ["O", 0.4694, 0.4964, 0.6089], ["O", 0.1523, 0.7382, 0.753], ["Y", 0.9885, 0.6681, 0.6358], ["O", 0.9125, 0.7731, 0.9047], ["Y", 0.5738, 0.6126, 0.7558], ["Y", 0.6346, 0.493, 0.6344], ["O", 0.8347, 0.6635, 0.9624], ["O", 0.4597, 0.0626, 0.6626], ["O", 0.3645, 0.6791, 0.958], ["O", 0.5533, 0.1752, 0.9729], ["O", 0.0021, 0.2561, 0.8503], ["Y", 0.2022, 0.3051, 0.8777], ["Ba", 0.2221, 0.0984, 0.9358], ["Ba", 0.1531, 0.6801, 0.928], ["O", 0.3868, 0.4789, 0.7832], ["O", 0.0335, 0.0095, 0.6089], ["O", 0.2068, 0.8754, 0.9612], ["O", 0.6529, 0.3283, 0.612], ["O", 0.5071, 0.2548, 0.8123], ["Y", 0.8552, 0.4416, 0.6933], ["O", 0.5958, 0.7071, 0.9132], ["Y", 0.2917, 0.0995, 0.826], ["O", 0.9464, 0.8032, 0.7824], ["Y", 0.7983, 0.8223, 0.8183], ["Y", 0.0633, 0.192, 0.8121], ["Y", 0.8768, 0.9364, 0.7567], ["O", 0.6537, 0.0933, 0.8493], ["O", 0.6548, 0.7925, 0.783], ["O", 0.1119, 0.8665, 0.6636], ["O", 0.7202, 0.2244, 0.7828]]}, "definitions": "The barrier for holes is the channel's valence edge less the insulator's, and that for electrons is the insulator's conduction edge less the channel's. By our own rule, the glass's valence edge passes over one filled level for every 20 anions, which in oxides usually puts it 0.2 to 0.7 eV under the highest, and with nitrogen can put it further. Its conduction edge passes over up to as many empty levels that are spread over fewer than ten atoms.", "run_times": ["r²SCAN and HSE06 on the channel's crystal (4 atoms): 11 s on 16 vCPUs (Intel Xeon).", "melt, quench and vibrations of the glass with PET-MAD, 6 runs (94 atoms): 1,695 to 3,672 s each on 4 vCPUs (AMD EPYC).", "r²SCAN relaxation of the glass in the DFT code, 6 runs (94 atoms): 184 to 677 s each on 16 vCPUs (Intel Xeon).", "levels of the glass in the DFT code, once with HSE06 and twice with dielectric-dependent PBE0, 6 runs (94 atoms): 364 to 770 s each on 16 vCPUs (Intel Xeon).", "melt and quench of the insulator on the channel with PET-MAD, 10 runs (278 atoms): 1,029 to 1,804 s each on 16 vCPUs (AMD EPYC).", "r²SCAN relaxation of the stack in the DFT code, 10 runs (368 atoms): 343 to 2,339 s each on 16 vCPUs (Intel Xeon)."]}